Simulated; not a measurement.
{"material": "amorphous Ti₀.₆Ga₀.₄O₁.₃₁N₀.₃₃ on 4H-SiC", "family": "amorphous insulators on GaN and silicon carbide", "design": {"channel": "4H-SiC", "host": "Ti", "guest": "Ga", "share": 0.4, "nitrogen": 0.2}, "what": "one cell of amorphous Ti₀.₆Ga₀.₄O₁.₃₁N₀.₃₃", "formula": "Ga17Ti26N15O55", "method": "Quenched from the melt with the learned potential PET-MAD, which also gave the vibrations, and relaxed with its cell in r²SCAN (our DFT code). The gap with vibrations is from one snapshot, so its difference from the gap at rest is noisy. A gap is at Γ. It passes over one filled level for every 20 anions, and up to as many empty ones that are spread over fewer than ten atoms. The optical permittivity is from r²SCAN in VASP.", "check_against_measurements": {"summary": "Barriers for holes were compared with 18 photoemission values from three groups, mostly of simple oxides on GaN. A change of insulator within one group's values was 0.63 eV off, against 1.03 eV for predicting no change, but among the metal oxides alone it was hardly better than predicting no change. Barriers for electrons failed the same check (1.6 eV off, no better than no change), and oxynitrides, the interface's own dipole and the other properties are unchecked.", "properties": {"barrier for holes": {"bar": "missed, with an error in a change of 0.63 eV, where 0.5 was allowed and predicting no change gives 1.03", "least_change_taken_as_resolved": "0.65 eV"}}, "failed": {"barrier for electrons": "an error in a change of 1.63 eV, against a bar of 0.50 and 1.60 for predicting no change"}}, "known_limit": "Against 12 measured cases on GaN and SiC, ten of this method's conduction edges were within about 0.8 eV, as often high as low. MgO's was about 3 eV too low, and that of an oxide of Al and Ti 1.5 eV too high. So a change in the barrier for electrons between insulators was no better than predicting none.", "caveats": ["By our own rule, a cell is partly crystallised if its cations' strongest Bragg peak is over half a perfect crystal's. Glassy ones have 0.15 to 0.4 of it, and some lie between.", "The hybrid's gaps of these glasses can miss those of real films by about 2 eV either way. Silica's is 9.9 eV against a measured 8.9 (Afanas'ev and Stesmans, 2000), and MgO's barriers on GaN are 2.3 eV for holes and 0.1 for electrons, against a measured 1.2 and 2.8 (Supardan and colleagues, 2019)."], "quench_ps": 14.7, "partly_crystallised": false, "density_g_cm3": 4.305, "optical_permittivity_zz": 5.201, "gap_ev": {"r2scan": 2.699, "hse06": 3.701, "dielectric_dependent_pbe0": 3.969, "dielectric_dependent_pbe0_with_vibrations": 3.894}, "cations": {"Ga": {"anions_around": 4.353, "median_bond_angstrom": 1.902}, "Ti": {"anions_around": 5.462, "median_bond_angstrom": 1.966}}, "largest_force_left_ev_angstrom": 0.041, "structure_from_learned_potential": {"lattice_angstrom": [[11.07, 0.0, 0.0], [0.0, 11.07, 0.0], [0.0, 0.0, 11.07]], "sites_fractional": [["O", 0.9625, 0.0011, 0.6529], ["O", 0.6367, 0.8658, 0.4202], ["Ti", 0.4352, 0.3262, 0.5406], ["Ti", 0.6379, 0.291, 0.3004], ["Ga", 0.5931, 0.5596, 0.8534], ["O", 0.3158, 0.2218, 0.4712], ["N", 0.553, 0.2477, 0.896], ["Ti", 0.1124, 0.7027, 0.717], ["Ga", 0.2155, 0.5318, 0.4991], ["N", 0.5041, 0.3789, 0.3377], ["Ga", 0.0859, 0.8024, 0.4264], ["O", 0.2376, 0.5995, 0.65], ["O", 0.1117, 0.0296, 0.8997], ["Ga", 0.8556, 0.4072, 0.0306], ["Ga", 0.0855, 0.3211, 0.8926], ["Ga", 0.9694, 0.618, 0.9438], ["Ti", 0.7144, 0.7565, 0.3056], ["O", 0.8385, 0.5804, 0.0473], ["Ga", 0.0529, 0.4351, 0.2609], ["O", 0.9672, 0.4951, 0.3905], ["N", 0.5782, 0.664, 0.2469], ["O", 0.3182, 0.8154, 0.2608], ["Ti", 0.1949, 0.6715, 0.2145], ["Ti", 0.395, 0.3094, 0.9409], ["O", 0.8394, 0.1369, 0.4839], ["N", 0.095, 0.2253, 0.7509], ["O", 0.374, 0.4798, 0.4854], ["Ga", 0.7372, 0.8959, 0.0016], ["O", 0.5051, 0.0107, 0.8232], ["O", 0.7905, 0.6011, 0.2816], ["O", 0.5804, 0.1853, 0.1778], ["N", 0.7752, 0.8686, 0.1786], ["Ti", 0.1833, 0.2769, 0.6106], ["O", 0.8394, 0.5364, 0.6144], ["O", 0.2741, 0.0299, 0.7197], ["Ti", 0.816, 0.9689, 0.7267], ["Ti", 0.6158, 0.7396, 0.5567], ["N", 0.9623, 0.919, 0.3987], ["O", 0.4024, 0.3567, 0.0891], ["O", 0.4433, 0.482, 0.8457], ["N", 0.4068, 0.9895, 0.4065], ["O", 0.1884, 0.6546, 0.3921], ["Ga", 0.3565, 0.3946, 0.2429], ["Ti", 0.8748, 0.6984, 0.6342], ["O", 0.5216, 0.9448, 0.1848], ["O", 0.0739, 0.7842, 0.2474], ["N", 0.8552, 0.9296, 0.885], ["O", 0.6206, 0.8131, 0.9215], ["Ti", 0.5538, 0.0122, 0.4854], ["Ti", 0.1041, 0.0618, 0.7321], ["O", 0.0903, 0.2331, 0.0393], ["O", 0.6936, 0.3874, 0.1395], ["Ti", 0.5609, 0.1539, 0.7416], ["O", 0.3124, 0.1597, 0.9495], ["O", 0.7221, 0.4638, 0.8544], ["N", 0.9532, 0.6743, 0.781], ["O", 0.7821, 0.7057, 0.4731], ["Ga", 0.4547, 0.6496, 0.1279], ["Ga", 0.9465, 0.9039, 0.2297], ["O", 0.5712, 0.6743, 0.7262], ["Ga", 0.3568, 0.8225, 0.4248], ["N", 0.9677, 0.4427, 0.8964], ["O", 0.3724, 0.8197, 0.8524], ["Ti", 0.3668, 0.9612, 0.2021], ["N", 0.142, 0.1135, 0.534], ["O", 0.6152, 0.1483, 0.4117], ["O", 0.4567, 0.7064, 0.4762], ["O", 0.5691, 0.5911, 0.0197], ["O", 0.8029, 0.1275, 0.233], ["O", 0.1068, 0.5539, 0.1549], ["O", 0.3065, 0.6967, 0.0669], ["Ti", 0.2299, 0.7649, 0.9339], ["Ti", 0.301, 0.0409, 0.548], ["Ti", 0.2999, 0.4895, 0.7753], ["Ti", 0.1916, 0.1962, 0.3425], ["N", 0.0132, 0.0154, 0.1146], ["O", 0.29, 0.9463, 0.0374], ["Ga", 0.9989, 0.92, 0.9658], ["Ti", 0.5262, 0.8335, 0.7933], ["O", 0.2229, 0.876, 0.5092], ["Ga", 0.6929, 0.5605, 0.1396], ["O", 0.0272, 0.7237, 0.5663], ["Ga", 0.6681, 0.0281, 0.1969], ["O", 0.4594, 0.1054, 0.6033], ["O", 0.7481, 0.3609, 0.4204], ["O", 0.9382, 0.3531, 0.1753], ["Ga", 0.8552, 0.443, 0.7594], ["Ti", 0.6579, 0.2197, 0.0267], ["O", 0.2578, 0.1018, 0.2135], ["Ti", 0.8165, 0.52, 0.4331], ["O", 0.6751, 0.0523, 0.0241], ["N", 0.1999, 0.3502, 0.2904], ["O", 0.7574, 0.8214, 0.6663], ["O", 0.1968, 0.6236, 0.8604], ["O", 0.8457, 0.3061, 0.6676], ["O", 0.3576, 0.5648, 0.245], ["O", 0.0295, 0.1653, 0.319], ["Ti", 0.1677, 0.0915, 0.0573], ["O", 0.5329, 0.8772, 0.6214], ["O", 0.2389, 0.3911, 0.8946], ["O", 0.0616, 0.7641, 0.9998], ["Ti", 0.9803, 0.0658, 0.4685], ["Ti", 0.5003, 0.5593, 0.3863], ["Ga", 0.3471, 0.0086, 0.8774], ["O", 0.1186, 0.4041, 0.5409], ["O", 0.1493, 0.8394, 0.7868], ["O", 0.6219, 0.5618, 0.4896], ["Ti", 0.7448, 0.2408, 0.5673], ["O", 0.5809, 0.3006, 0.6225], ["N", 0.3292, 0.3474, 0.674], ["N", 0.7037, 0.0958, 0.687], ["O", 0.8291, 0.2367, 0.0103], ["Ti", 0.9312, 0.1812, 0.1554]]}, "structure_after_r2scan": {"lattice_angstrom": [[11.291, 0.111, -0.045], [0.111, 11.068, 0.255], [-0.045, 0.255, 10.872]], "sites_fractional": [["O", 0.9647, 0.9999, 0.658], ["O", 0.6313, 0.8624, 0.4233], ["Ti", 0.4348, 0.3143, 0.5423], ["Ti", 0.6385, 0.2969, 0.2971], ["Ga", 0.5895, 0.5492, 0.8569], ["O", 0.3096, 0.2179, 0.4738], ["N", 0.5473, 0.2464, 0.8934], ["Ti", 0.1142, 0.7015, 0.7039], ["Ga", 0.2157, 0.5214, 0.4878], ["N", 0.5034, 0.378, 0.3392], ["Ga", 0.0941, 0.8069, 0.4207], ["O", 0.232, 0.5909, 0.6394], ["O", 0.1245, 0.0105, 0.9066], ["Ga", 0.8486, 0.4119, 0.0271], ["Ga", 0.0836, 0.3218, 0.8893], ["Ga", 0.9675, 0.6202, 0.9415], ["Ti", 0.7051, 0.7571, 0.3065], ["O", 0.8335, 0.5857, 0.0404], ["Ga", 0.05, 0.4387, 0.2562], ["O", 0.9621, 0.4903, 0.3884], ["N", 0.5722, 0.6669, 0.2454], ["O", 0.3247, 0.8169, 0.2628], ["Ti", 0.1928, 0.679, 0.207], ["Ti", 0.3907, 0.3059, 0.9385], ["O", 0.8393, 0.1366, 0.4883], ["N", 0.0958, 0.2149, 0.7566], ["O", 0.3742, 0.4747, 0.4852], ["Ga", 0.7376, 0.8983, 0.0042], ["O", 0.504, 0.0103, 0.8272], ["O", 0.7829, 0.6018, 0.2794], ["O", 0.5879, 0.1917, 0.1748], ["N", 0.7749, 0.8707, 0.1837], ["Ti", 0.1877, 0.2697, 0.617], ["O", 0.8361, 0.5386, 0.618], ["O", 0.2797, 0.032, 0.7209], ["Ti", 0.8191, 0.9645, 0.7252], ["Ti", 0.6147, 0.7351, 0.562], ["N", 0.9682, 0.9245, 0.4023], ["O", 0.3964, 0.3526, 0.0881], ["O", 0.442, 0.4793, 0.8404], ["N", 0.4067, 0.9883, 0.4119], ["O", 0.1895, 0.6539, 0.3861], ["Ga", 0.3554, 0.3973, 0.2421], ["Ti", 0.8784, 0.7004, 0.6264], ["O", 0.5282, 0.9541, 0.1946], ["O", 0.0766, 0.7946, 0.2435], ["N", 0.8566, 0.9252, 0.8883], ["O", 0.6226, 0.8166, 0.9281], ["Ti", 0.5545, 0.0111, 0.4873], ["Ti", 0.1088, 0.0518, 0.732], ["O", 0.0914, 0.2296, 0.0386], ["O", 0.6956, 0.3939, 0.1436], ["Ti", 0.5607, 0.1519, 0.7428], ["O", 0.3073, 0.1626, 0.9445], ["O", 0.7205, 0.4528, 0.8639], ["N", 0.9618, 0.6775, 0.7741], ["O", 0.7804, 0.7044, 0.4681], ["Ga", 0.4497, 0.6556, 0.1256], ["Ga", 0.9398, 0.9089, 0.2343], ["O", 0.5753, 0.675, 0.7334], ["Ga", 0.3579, 0.8206, 0.4301], ["N", 0.9654, 0.4443, 0.8946], ["O", 0.3712, 0.8267, 0.857], ["Ti", 0.3748, 0.9671, 0.2122], ["N", 0.1421, 0.1087, 0.5377], ["O", 0.6192, 0.1435, 0.4091], ["O", 0.4578, 0.703, 0.4858], ["O", 0.5624, 0.5908, 0.019], ["O", 0.8088, 0.1222, 0.2323], ["O", 0.103, 0.5635, 0.1525], ["O", 0.3018, 0.705, 0.0639], ["Ti", 0.2234, 0.7665, 0.9202], ["Ti", 0.3033, 0.0405, 0.5489], ["Ti", 0.3003, 0.486, 0.7675], ["Ti", 0.1864, 0.1998, 0.3441], ["N", 0.0109, 0.0186, 0.1158], ["O", 0.3039, 0.9588, 0.0508], ["Ga", 0.998, 0.9209, 0.9725], ["Ti", 0.5247, 0.8345, 0.8004], ["O", 0.2245, 0.8733, 0.5093], ["Ga", 0.6898, 0.5664, 0.137], ["O", 0.0259, 0.7188, 0.5536], ["Ga", 0.6722, 0.0327, 0.1998], ["O", 0.4618, 0.1112, 0.5992], ["O", 0.7449, 0.3621, 0.4208], ["O", 0.941, 0.356, 0.1697], ["Ga", 0.8505, 0.4382, 0.7614], ["Ti", 0.6594, 0.2218, 0.0205], ["O", 0.2524, 0.1022, 0.2212], ["Ti", 0.8152, 0.5187, 0.4327], ["O", 0.6781, 0.0561, 0.0215], ["N", 0.1989, 0.3579, 0.2935], ["O", 0.7628, 0.8206, 0.6624], ["O", 0.2047, 0.6268, 0.8522], ["O", 0.8411, 0.3029, 0.6722], ["O", 0.3575, 0.5663, 0.2433], ["O", 0.0285, 0.1718, 0.3212], ["Ti", 0.1685, 0.0867, 0.0625], ["O", 0.5356, 0.8778, 0.6267], ["O", 0.2331, 0.3931, 0.8889], ["O", 0.0641, 0.7618, 0.9943], ["Ti", 0.9812, 0.0681, 0.4718], ["Ti", 0.4981, 0.559, 0.3897], ["Ga", 0.3508, 0.0108, 0.8848], ["O", 0.1205, 0.3989, 0.5458], ["O", 0.1509, 0.8405, 0.7662], ["O", 0.6218, 0.5631, 0.4909], ["Ti", 0.7451, 0.2394, 0.569], ["O", 0.5827, 0.2976, 0.6195], ["N", 0.3343, 0.336, 0.6783], ["N", 0.7025, 0.0911, 0.6917], ["O", 0.8287, 0.241, 0.0093], ["Ti", 0.9318, 0.1833, 0.1527]]}, "run_times": ["r²SCAN and HSE06 on the channel's crystal in our DFT code (8 atoms): 8 s on 16 vCPUs (Intel Xeon).", "melt, quench and vibrations of the glass with PET-MAD, 6 runs (113 atoms): 3,117 to 3,287 s each on 4 vCPUs (AMD EPYC).", "r²SCAN relaxation of the glass in our DFT code, 6 runs (113 atoms): 217 to 838 s each on 16 vCPUs (AMD EPYC, Intel Xeon).", "levels of the glass in our DFT code, once with HSE06 and twice with dielectric-dependent PBE0, 6 runs (113 atoms): 338 to 875 s each on 16 vCPUs (AMD EPYC, Intel Xeon).", "melt and quench of the insulator on the channel with PET-MAD, 10 runs (284 atoms): 947 to 1,923 s each on 16 vCPUs (AMD EPYC).", "r²SCAN relaxation of the stack in our DFT code, 10 runs (380 atoms): 244 to 618 s each on 16 vCPUs (Intel Xeon)."]}